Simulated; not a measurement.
{"formula": "K3Nb2AsSe11", "space_group": "Cc", "property": "an insulator's quasiparticle gap, as photoemission measures it", "method": {"name": "G₀W₀, starting from the crystal as relaxed in r²SCAN+rVV10", "program": "dft", "settings": {"start": "r²SCAN"}, "as_run": ["G₀W₀ from r²SCAN, by the DFT code, on the structure that r²SCAN+rVV10 relaxed in the DFT code, with the screening's full dependence on frequency and without spin–orbit coupling or phonons."], "by_quantity": ["band gap, least direct gap: G₀W₀ from r²SCAN"], "in_general": "One step of many-body perturbation theory corrects a starting functional's band edges for screened exchange and correlation. Excitons, phonons and spin–orbit coupling, which usually lower absorption edges, are left out. Started from r²SCAN it averaged 0.1 eV above 24 simple solids' measured gaps, and started from HSE06 0.3, scattering by 0.2. From r²SCAN, shallow filled d levels left gaps too narrow, by 1.4 eV in CuCl and 0.5 in ZnO, probably partly because our basis is incomplete. The DFT code calculates the quasiparticle levels. Our own scripts extrapolate them in plane waves and k-points, interpolate the corrections onto the crystal's denser bands, and for heavy atoms may estimate spin–orbit coupling from its effect in r²SCAN."}, "notes": ["G₀W₀ from r²SCAN, by the DFT code, on the structure that r²SCAN+rVV10 relaxed in the DFT code, with the screening's full dependence on frequency and without spin–orbit coupling or phonons."], "structure": {"cell": {"a": 14.928, "b": 12.868, "c": 9.944, "beta": 100.68}, "sites": [["K", "4a", 0, 0.0687, 0], ["K", "4a", 0.1174, 0.4192, 0.7527], ["K", "4a", 0.2453, 0.0758, 0.6643], ["Nb", "4a", 0.1996, 0.2265, 0.2715], ["Nb", "4a", 0.3851, 0.2927, 0.0865], ["As", "4a", 0.4619, 0.1501, 0.8164], ["Se", "4a", 0.0391, 0.1704, 0.6717], ["Se", "4a", 0.0881, 0.3115, 0.0707], ["Se", "4a", 0.1184, 0.3494, 0.4265], ["Se", "4a", 0.127, 0.0751, 0.3305], ["Se", "4a", 0.2031, 0.2017, 0.0107], ["Se", "4a", 0.2995, 0.4658, 0.0251], ["Se", "4a", 0.3088, 0.4064, 0.2503], ["Se", "4a", 0.3334, 0.2465, 0.4824], ["Se", "4a", 0.3695, 0.1548, 0.293], ["Se", "4a", 0.393, 0.3168, 0.8251], ["Se", "4a", 0.3957, 0.0916, 0.0096]], "relaxed_in": "r²SCAN+rVV10", "starting_structure": "a measured one from the Crystallography Open Database"}, "values": {"band_gap_by_G₀W₀_from_r²SCAN_in_eV": 2.27, "least_direct_gap_by_G₀W₀_from_r²SCAN_in_eV": 2.31, "excess_of_the_least_direct_gap_over_the_band_gap_by_G₀W₀_from_r²SCAN_in_eV": 0.04}, "notes_on_the_results": {"notes": ["Band gap by G₀W₀: 2.27 eV, indirect, from the zone-boundary point k = (1, 0, 0) to the zone-boundary point k = (1, 0, −0.5). The least direct gap is 2.31 eV, at a point near k = (0.76, 0.06, −0.59). Other k-points, in another valley or along a flat band, lie so near an edge in energy that whether the gap is direct is too close to tell. Taken at face value, the valence band is about as high at a point near k = (0.4, 0, 0.38) as at the zone-boundary point k = (1, 0, 0), and the conduction band is 0.03 eV higher at a point near k = (0.1, 0.5, −0.43) than at the zone-boundary point k = (1, 0, −0.5). Here k is in the reciprocal axes of the conventional cell.", "In r²SCAN without rVV10, G₀W₀'s two edge states lie 1.47 eV apart. With bare exact exchange in place of r²SCAN's exchange and correlation they would lie 7.3 eV apart, so screening takes back 5.0 eV. The quasiparticles' weights Z are 0.74 at the top and 0.76 at the bottom.", "Convergence: 8 k-points, with the screening and the empty bands cut off at 100 eV, give an unconverged 2.25 eV. Extrapolating the mesh, from 2 and 8 points, changes that by +0.01 eV. Extrapolating the basis, by runs with harder PAW files and cutoffs of up to 260 eV on a coarser mesh, and by a remainder that is fitted to higher cutoffs in small cells, changes it by +0.02 eV. The numerical error is about ±0.06 eV, mostly from the basis.", "Spin–orbit coupling narrows r²SCAN's gap by 0.03 eV."], "on_the_method": {"caveats": ["The numerical error is about ±0.06 eV, mostly from the basis."], "uncertainty_of_the_calculation": {"band gap": "0.06 eV"}}}, "run_times": {"this_calculation": ["G₀W₀@r²SCAN quasiparticle energies with their ground state, 3 runs (34 atoms): from 31 s (1 k-point, 2,537 bands, 105 eV screening cutoff) to 93 s (2 k-points, 2,375 bands, 100 eV screening cutoff) on 16 vCPUs, summing to 2.7 min.", "G₀W₀@r²SCAN quasiparticle energies with their ground state, 3 runs (34 atoms): from 46 s (1 k-point, 4,761 bands, 165 eV screening cutoff) to 3.2 min (1 k-point, 9,179 bands, 260 eV screening cutoff) on 60 vCPUs (AMD EPYC), summing to 5.3 min.", "r²SCAN single point (34 atoms, 12 k-points): 25 s on 4 vCPUs (AMD EPYC).", "r²SCAN single point (34 atoms, 45 k-points): 68 s on 16 vCPUs (Intel Xeon).", "r²SCAN single point with band energies, 4 runs (34 atoms, 12 k-points): from 13 s (bands at 3 k-points) to 2.0 min (bands at 45 k-points) on 16 vCPUs, summing to 4.4 min.", "r²SCAN+SOC single point with band energies (34 atoms, 12 k-points, with a search for the band edges over many further k-points): 1.8 min on 16 vCPUs (AMD EPYC).", "Together these used 8.0 vCPU-hours."]}}